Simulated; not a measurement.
{"formula": "GeSe2", "space_group": "Fdd2", "property": "point defect", "of": {"defect": "interstitial H"}, "method": {"name": "r²SCAN+rVV10 supercell at one k-point, searched from several starting structures in PBEsol, corrected for its size, and set against HSE06's band edges", "program": "VASP 6.6.1, with our DFT code for the band edges and the permittivity, and pydefect 0.10.1 for the correction", "known_error": "This sort of defect wasn't checked systematically, but donors' levels deeper than 0.1 eV were 0.4 eV from measured ones on average, and anion vacancies' 0.6 eV; formation energies were 0.5 eV off for Schottky and Frenkel pairs, nearly all in halides, and a like calculation of neutral oxygen vacancies was 0.8 eV off."}, "notes": ["Charges from +1 to −1 were calculated, in a supercell of 54 atoms whose images lie 12.4 Å apart. There, at one mean-value k-point, away from Γ, VASP relaxed twelve defect structures with PBEsol, and then, with r²SCAN+rVV10, the best at each charge that the defect held. A relaxation stops, often at its first step in the second functional, once it is predicted to gain under 4 meV more in the first or 8 meV in the second, and that gain is counted. One that runs out of steps may have up to 50 meV left. The size correction (after Kumagai and Oba) uses a static permittivity of 6.5 to 9.6 by axis.", "H₂ is taken as no richer than at 1000 K and 1 bar, and all else is at 0 K.", "Only its likeliest places were calculated, so a lower one may have been missed. Only the nearest neighbours are listed, so longer bonds may be left out. HSE06 often makes so wide a gap too narrow, by a few tenths of an eV or, in the widest, by over 2 eV, so levels may lie further from one edge or both than is given, and one just inside the true gap may be missed. The edges' error also passes into the formation energies of charged states, and of those with a shallow or localised carrier.", "The remaining notes are on the crystal's structure and ground state.", "The gap in r²SCAN+rVV10 is typically 20 to 30% too narrow, by our tests."], "caution": "Some of these results are doubtful; see the notes after them.", "structure": {"cell": {"a": 12.382, "b": 23.671, "c": 7.163}, "sites": [["Ge", "8a", 0, 0, 0], ["Ge", "16b", 0.1235, 0.1383, -0.0163], ["Se", "16b", 0.0484, 0.0746, 0.2051], ["Se", "16b", 0.0579, 0.1288, 0.6748], ["Se", "16b", 0.0866, 0.2306, 0.0891]], "relaxed_in": "r²SCAN+rVV10", "starting_structure": "a calculated one from the Materials Project"}, "values": {"host_band_gap_eV": 2.48, "stable_charges": null, "transition_levels": [{"charges": "+1/0", "above_valence_band_eV": null, "below_conduction_band_eV": null}, {"charges": "0/-1", "above_valence_band_eV": null, "below_conduction_band_eV": null}], "formation_energy_with_fermi_level_at_valence_band_top_eV": {"+1": 0.05, "0": null, "-1": 3.19}, "formation_energy_with_fermi_level_in_mid_gap_eV": null, "growth_for_these_energies": {"favours_the_defect": "most", "chemical_potentials_from_elements_at_0_K_eV": {"H": -0.71}, "in_equilibrium_with": ["H₂ gas at 1000 K and 1 bar"]}, "unpaired_electrons": {"+1": 0, "0": 1, "-1": 0}}, "ground_state": {"method": "r²SCAN+rVV10", "program": "our DFT code", "energy_above_hull_meV_per_atom": 11, "magnetic_order": "none"}, "notes_on_the_results": {"notes": ["Aligned by the mean electrostatic potential, HSE06's valence-band top lies 0.34 eV below r²SCAN+rVV10's, and its conduction-band bottom 0.31 eV above r²SCAN+rVV10's, whose gap is 1.83 eV with the supercell's settings. Unless it is said below, a deep level stays put while those edges move, so its depth changes by that edge's shift.", "The charges' crossing (+1/−1) lies 1.57 eV above the valence-band top.", "At a charge of +1, it has 1 Se at 1.48 Å. At a charge of −1, it has 1 Se at 1.50 Å, and 2 Se atoms have moved 0.7 to 1.0 Å off their sites. At a charge of 0 the defect has the localised electron. 27% of its orbital is on one Ge, with 56% in all on four Se nearby. The Ge's 4 bonds to Se, of 2.34 to 2.54 Å, lengthen by between 0.08 and 0.33 Å. The Ge moves 0.27 Å relative to those neighbours.", "The following capture's numbers are only for information, and aren't settled, since the energy of one of its two charges isn't. At a charge of 0 the defect can capture a hole from the valence-band top, which frees 1.54 eV. The atoms then move, by 8.7 amu^½ Å in mass-weighted distance, and give 0.66 eV to phonons, so the emission peaks at 0.88 eV. Of that relaxation, 0.06 eV is the correction for the cell's size, mostly for the ions' polarisation beyond it. The motion and its forces are only those within the cell. By the forces that set off that motion, the phonons' mean energy is 18 meV, and so the Huang–Rhys factor is 36. That makes the band 0.26 eV wide at half its height in the cold, and 0.44 eV at 300 K. The two states' parabolas cross 0.30 eV up, which is the classical barrier to capture without light. Any error in HSE06's gap passes into these energies.", "At a charge of 0 the electron is loosely trapped. In our tests such ones came out up to 1.1 eV deeper than in HSE06, so that charge's energy and levels aren't settled. That charge may be the lowest in mid-gap, so the energy there isn't settled. H is bonded at −1 as it is at +1, so it isn't a hydride there, and the two electrons are on the host.", "These numbers aren't settled, and are only for information. The charges that came out stable are +1, 0 and −1. With the Fermi level at the valence-band top, the formation energy came out at 1.59 eV at a charge of 0. A localised carrier's energy is from an orbital of the distorted cell without it, and moves with its band edge from r²SCAN to HSE06. Counted from the valence-band top, the runs put the level (+1/0) at 1.54 eV and the level (0/−1) at 1.59 eV. In mid-gap the formation energy came out at 1.29 eV.", "The remaining notes are on the crystal's structure and ground state.", "The crystal lies 11 meV per atom above another structure of this formula, one from the Materials Project in space group I-42d."]}, "run_times": {"this_property": ["Our DFT code, r²SCAN single point, 2 runs (18 atoms): 23 s (21 k-points) and 60 s (81 k-points) on 4 vCPUs (Intel Xeon 6975P-C).", "Our DFT code, r²SCAN single point with band energies, 5 runs (18 atoms): from 23 s (21 k-points, bands at 10 k-points) to 1.7 min (63 k-points, bands at 4 k-points) on 4 vCPUs, summing to 4.9 min.", "Our DFT code, HSE06 single point with band energies (18 atoms, 21 k-points, bands at 3 k-points): 3.7 min on 16 vCPUs (AMD EPYC).", "Our DFT code, r²SCAN DFPT Γ-point phonons, permittivity and Born charges with their ground state (18 atoms, 32 k-points, further k-points of its own for the field's response): 9.2 min on 4 vCPUs (AMD EPYC).", "pydefect, finite-size charge corrections, 19 runs: 1 to 3 s each on 4 vCPUs, summing to 39 s.", "Its runs, timed or not, include those on the perfect crystal, and any on an element, but not those behind its hull of competing phases."]}}